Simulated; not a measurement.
{"formula": "GeAsSe", "space_group": "Pnna", "property": "a dopant's or impurity's charge states, levels and formation energy", "of": {"defect": "interstitial Ni"}, "series": ["Guests between the atoms in GeAsSe (Pnna)", "Ni between the atoms in different crystals"], "results": {"r²SCAN+rVV10": {"method": {"name": "r²SCAN+rVV10 supercell at one k-point, searched from several starting structures in PBEsol, corrected for its size, and set against HSE06's band edges, with the energies of the states that are stable or nearly so from a larger supercell of 96 atoms", "program": "VASP 6.6.1 for the supercells and the alignment of the band edges, and our DFT code for the host's permittivities, gap in HSE06 and competing phases, with our own scripts for the search, the relaxations and the size correction", "known_error": "As it's run here, against 10 measured levels of interstitials (all in Si or Ge), this method was 0.08 eV off on average, or 7% of the gap (18% at worst), where guessing mid-gap is 27% off. Any that it didn't find in the gap (2) count as at its edge. That passed our mark. The tests of the method as it's run here weren't blind: the calculation, and our rules for which values count, were refined after results on those cases had been seen, though nothing was fitted to them. Formation energies were checked only for 8 interstitial 3d metals in Si, and were 0.43 eV (16%) from measured ones on average, and mostly too low.", "formation_energies": "They are VASP's, all raised by 0.01 eV, which is our DFT code's difference from it on single points at a charge of 0, each with its own elements. That is because VASP's PAW files here are lighter."}, "values": {"host_band_gap_in_HSE06_eV": 2.27, "stable_charges": [2, 1, 0], "further_charges_may_be_stable": true, "transition_levels": [{"charges": "+2/+1", "above_valence_band_eV": 0.22, "below_conduction_band_eV": 2.05}, {"charges": "+1/0", "above_valence_band_eV": 0.9, "below_conduction_band_eV": 1.37}], "formation_energy_with_fermi_level_at_valence_band_top_eV": {"+2": 0.34, "+1": 0.56, "0": 1.46}, "formation_energy_with_fermi_level_in_mid_gap_eV": 1.46, "growth_for_these_energies": {"favours_the_defect": "most", "chemical_potentials_from_elements_at_0_K_eV": {"Ni": -0.64}, "in_equilibrium_with": ["solid GeSe from Alexandria", "solid NiAs₂ from the Materials Project"]}, "unpaired_electrons": {"+2": null, "+1": 1, "0": 0}, "capture_of_a_carrier": {"charge_before": 1, "captures": "electron", "zero_phonon_line_eV": 1.37, "relaxation_energy_eV": 0.27, "mean_phonon_energy_meV": null, "huang_rhys_factor": null, "classical_barrier_to_nonradiative_capture_eV": null, "emission_peak_if_radiative_eV": 1.09, "emission_width_at_300_K_eV": 0.28}}, "bader_charges": {"method": "Bader's partition of r²SCAN+rVV10's density in our DFT code, on VASP's structures and spins, in units of e. They are usually much smaller than formal charges.", "by_the_cell's_charge": {"+2": {"guest": 0.67, "nearest_neighbours": [{"element": "Ge", "count": 2, "mean_charge": 0.67, "in_the_perfect_crystal": 0.71}, {"element": "Se", "count": 4, "mean_charge": -0.53, "in_the_perfect_crystal": -0.56}]}, "+1": {"guest": 0.38, "nearest_neighbours": [{"element": "As", "count": 2, "mean_charge": -0.24, "in_the_perfect_crystal": -0.15}, {"element": "Se", "count": 2, "mean_charge": -0.56, "in_the_perfect_crystal": -0.55}]}, "0": {"guest": 0.03, "nearest_neighbours": [{"element": "Ge", "count": 2, "mean_charge": 0.65, "in_the_perfect_crystal": 0.71}, {"element": "As", "count": 2, "mean_charge": -0.14, "in_the_perfect_crystal": -0.15}, {"element": "Se", "count": 2, "mean_charge": -0.54, "in_the_perfect_crystal": -0.55}]}}}, "second_code": {"method": "Our DFT code repeated the stable states in r²SCAN+rVV10 as single points on VASP's structures and spins, with its own PAW files and its own energies of the elements. It then searched each for a lower electronic state, with the spin free and the atoms held. The structures, the band edges, any change in a larger supercell and any hydrogen-like estimate are taken from the first calculation, so those aren't checked.", "levels_above_valence_band": {"(+2/+1)": {"VASP_eV": 0.22, "dft_eV": 0.24, "difference_as_percent_of_the_gap": 1.2}, "(+1/0)": {"VASP_eV": 0.9, "dft_eV": 0.92, "difference_as_percent_of_the_gap": 0.7}}, "formation_energy_from_the_elements_in_mid_gap": {"VASP_eV": 0.82, "dft_eV": 0.82, "difference_as_percent": 0.6}, "search_by_charge": {"+2": "It found no state more than 0.05 eV lower.", "+1": "It found no state more than 0.05 eV lower.", "0": "It found no state more than 0.05 eV lower."}}, "g0w0": {"method": "Our DFT code ran G₀W₀ from r²SCAN, without spin–orbit coupling, on the host's own cell, with a k-mesh of 3×2×2, and on the defect's closed shells, with the supercell's 48 sites and one k-point. A closed shell's quasiparticle gives the level with the atoms held, and our own code corrects that for the cell's size, taking its charge as a point. VASP's energy of the relaxation that follows is added where an electron leaves, and subtracted where one arrives. A level that takes several electrons at once is the mean of its steps. These levels weren't converged in the cell's size or checked against measurements, and a d or f level can depend strongly on the functional from which G₀W₀ starts.", "host's_gap_eV": 2.42, "levels": {"(+1/0)": {"r²SCAN+rVV10's_level_as_percent_of_HSE06's_gap": 40, "G₀W₀'s_level_above_its_valence_band_eV": 1.04, "as_percent_of_its_gap": 43, "steps": [{"from_charge": 0, "to_charge": 1, "G₀W₀'s_level_with_the_atoms_held_eV": 0.45, "r²SCAN+rVV10's_relaxation_energy_eV": 0.67, "change_in_a_larger_supercell_eV": -0.07}]}}}}, "HSE06": {"method": {"name": "HSE06 supercell at one k-point, with the atoms relaxed from where r²SCAN+rVV10 left them after a search in PBEsol, and also from where the other hybrid did, and corrected for its size, with r²SCAN+rVV10's changes of energy in a larger supercell of 96 atoms", "program": "Our DFT code, after the semilocal runs in VASP 6.6.1, with our own scripts for the search, the relaxations and the size correction", "known_error": "As it's run here, against 9 measured levels of interstitials (all in Si or Ge), this method was 0.13 eV off on average, or 12% of the gap (28% at worst), where guessing mid-gap is 26% off. Any that it didn't find in the gap (2) count as at its edge. That missed our pass mark, since it lacked over a fifth of the levels. It gave no value for 1 more. The tests of the method as it's run here weren't blind: the calculation, and our rules for which values count, were refined after results on those cases had been seen, though nothing was fitted to them."}, "values": {"host_band_gap_eV": 2.29, "stable_charges": [2, 1, 0], "further_charges_may_be_stable": true, "transition_levels": [{"charges": "+2/+1", "above_valence_band_eV": 0.17, "below_conduction_band_eV": 2.12}, {"charges": "+1/0", "above_valence_band_eV": 1.46, "below_conduction_band_eV": 0.83}], "capture_of_a_carrier": {"charge_before": 0, "captures": "hole", "zero_phonon_line_eV": 1.46, "relaxation_energy_eV": 1.04, "mean_phonon_energy_meV": null, "huang_rhys_factor": null, "classical_barrier_to_nonradiative_capture_eV": null, "emission_peak_if_radiative_eV": null, "emission_width_at_300_K_eV": null}}}, "DD-RSH-CAM": {"method": {"name": "DD-RSH-CAM supercell at one k-point, with the atoms relaxed from where r²SCAN+rVV10 left them after a search in PBEsol, and also from where the other hybrid did, and corrected for its size, with r²SCAN+rVV10's changes of energy in a larger supercell of 96 atoms", "program": "Our DFT code, after the semilocal runs in VASP 6.6.1, with our own scripts for the search, the relaxations and the size correction", "known_error": "As it's run here, against 9 measured levels of interstitials (all in Si or Ge), this method was 0.23 eV off on average, or 20% of the gap (54% at worst), and mostly too high, where guessing mid-gap is 26% off. Any that it didn't find in the gap (2) count as at its edge. That missed our pass mark, since it lacked over a fifth of the levels. It gave no value for 1 more. The tests of the method as it's run here weren't blind: the calculation, and our rules for which values count, were refined after results on those cases had been seen, though nothing was fitted to them."}, "values": {"host_band_gap_eV": 2.46, "stable_charges": [2, 1, 0], "further_charges_may_be_stable": true, "transition_levels": [{"charges": "+2/+1", "above_valence_band_eV": 1.25, "below_conduction_band_eV": 1.21}, {"charges": "+1/0", "above_valence_band_eV": null, "below_conduction_band_eV": null}], "capture_of_a_carrier": {"charge_before": 1, "captures": "hole", "zero_phonon_line_eV": 1.25, "relaxation_energy_eV": 0.2, "mean_phonon_energy_meV": null, "huang_rhys_factor": null, "classical_barrier_to_nonradiative_capture_eV": null, "emission_peak_if_radiative_eV": 1.05, "emission_width_at_300_K_eV": null}}}}, "formation_energy_from_the_elements_in_mid_gap": {"about": "The guest comes from its element at 0 K, and any atom that it replaces returns to its own, so no compound limits their chemical potentials. The Fermi level is in the middle of HSE06's gap, and each method has its own lowest charge there. The elements have r²SCAN's structures and magnetic orders in each method, but for weak moments and moves worth under 0.05 eV, and any change that r²SCAN found in a larger supercell is added in each. Unless it's noted otherwise, the r²SCAN and rev-vdW-DF2 values are VASP's, shifted by our DFT code's difference from it on single points in r²SCAN. The HSE06 value comes from the same code and supercells as its levels, with no dispersion forces. The rev-vdW-DF2 value comes from single points in VASP on r²SCAN's structures and spins, at each charge within 0.5 eV of the lowest in r²SCAN. HSE06's and rev-vdW-DF2's formation energies haven't been checked against measurements. The charge in mid-gap is 0 in r²SCAN+rVV10, +1 in HSE06, 0 in rev-vdW-DF2. HSE06's value rests on elemental Ni, and a hybrid is poorly suited to a magnetic metal.", "r²SCAN+rVV10": {"program": "VASP, shifted towards our DFT code", "charge": 0, "energy_eV": 0.82}, "HSE06": {"program": "our DFT code", "charge": 1, "energy_eV": 0.34, "by_charge_with_fermi_level_at_valence_band_top_eV": {"+2": -0.98, "+1": -0.81, "0": 0.65}}, "rev-vdW-DF2": {"program": "VASP, shifted towards our DFT code", "charge": 0, "energy_eV": 0.66}, "agreement": {"on_the_sign": "they agree", "spread_eV": 0.48, "spread_as_percent_of_the_mean_size": 79}}, "explaining_quantities": {"about": "These are for the first supercell, and the charges that came out stable, except those whose energy is only an estimate. Each functional relaxes from the last one's structure, and stops once it's predicted to gain under 8 meV more (16 in r²SCAN, after its first step), so distances may be a few hundredths of an Å off its own minimum, or still the last one's. One k-point can split bonds that should be equal, by as much as 6% for a soft centre in a narrow gap, and so a splitting of that size doesn't show a real distortion. A guest's move off its site may be false too. Orbitals are Kohn–Sham ones at the supercell's one k-point, which misses the band edges, and count from that functional's own valence-band top with no correction for the cell's charge, so they aren't transition levels. The nearest atoms needn't all be bonded.", "host_band_edges_on_r²SCAN+rVV10's_structure_with_the_mean_potentials_aligned": {"r²SCAN+rVV10": {"valence_band_top_eV": 0.0, "conduction_band_bottom_eV": 1.8}, "HSE06": {"valence_band_top_eV": -0.23, "conduction_band_bottom_eV": 2.04}}, "host_static_permittivity_in_r²SCAN_principal_values": [7.4, 12.0, 12.9], "r²SCAN+rVV10": {"moments_and_shares": "within VASP's atomic spheres", "by_charge": {"+2": {"is_settled": false, "nearest_atoms_Å": {"Se": [2.43, 2.47, 2.54, 2.55], "Ge": [2.84, 2.86]}, "largest_move_of_a_host_atom_Å": 0.37, "the_cell's_moment_μB": 2, "moment_on_the_guest_μB": 1.27, "highest_filled_orbital": {"eV": -0.09, "percent_on_the_guest": 1}, "lowest_empty_orbital": {"eV": 0.59, "percent_on_the_guest": 70}}, "+1": {"nearest_atoms_Å": {"Se": [2.32, 2.4], "As": [2.33, 2.42]}, "largest_move_of_a_host_atom_Å": 0.24, "the_cell's_moment_μB": 1, "moment_on_the_guest_μB": 0.77, "highest_filled_orbital": {"eV": 0.41, "percent_on_the_guest": 78}, "lowest_empty_orbital": {"eV": 1.1, "percent_on_the_guest": 74}}, "0": {"nearest_atoms_Å": {"Ge": [2.28, 2.28], "As": [2.39, 2.43], "Se": [2.39, 2.67]}, "largest_move_of_a_host_atom_Å": 0.35, "the_cell's_moment_μB": 0, "highest_filled_orbital": {"eV": 0.33, "percent_on_the_guest": 57}, "lowest_empty_orbital": {"eV": 1.97, "percent_on_the_guest": 3}}}}, "HSE06": {"moments_and_shares": "Hirshfeld's and Voronoi's, in our DFT code", "by_charge": {"+2": {"nearest_atoms_Å": {"Se": [2.44, 2.49, 2.55, 2.56], "Ge": [2.87, 2.92]}, "largest_move_of_a_host_atom_Å": 0.36, "the_cell's_moment_μB": 2, "moment_on_the_guest_μB": 1.5, "highest_filled_orbital": {"eV": -0.13, "percent_on_the_guest": 0}, "lowest_empty_orbital": {"eV": 1.44, "percent_on_the_guest": 61}}, "+1": {"nearest_atoms_Å": {"As": [2.36, 2.5], "Se": [2.4, 2.47]}, "largest_move_of_a_host_atom_Å": 0.26, "the_cell's_moment_μB": 1, "moment_on_the_guest_μB": 0.93, "highest_filled_orbital": {"eV": -0.02, "percent_on_the_guest": 22}, "lowest_empty_orbital": {"eV": 2.36, "percent_on_the_guest": 8}}, "0": {"nearest_atoms_Å": {"Ge": [2.27, 2.28], "As": [2.38, 2.41], "Se": [2.38, 2.68]}, "largest_move_of_a_host_atom_Å": 0.35, "the_cell's_moment_μB": 0, "highest_filled_orbital": {"eV": 0.18, "percent_on_the_guest": 27}, "lowest_empty_orbital": {"eV": 2.49, "percent_on_the_guest": 2}}}}, "DD-RSH-CAM": {"moments_and_shares": "Hirshfeld's and Voronoi's, in our DFT code", "by_charge": {"+2": {"nearest_atoms_Å": {"Se": [2.47, 2.55, 2.61, 2.61], "Ge": [2.95, 3.05]}, "largest_move_of_a_host_atom_Å": 0.35, "the_cell's_moment_μB": 2, "moment_on_the_guest_μB": 1.83, "highest_filled_orbital": {"eV": -0.15, "percent_on_the_guest": 0}, "lowest_empty_orbital": {"eV": 2.4, "percent_on_the_guest": 10}}, "+1": {"nearest_atoms_Å": {"As": [2.4, 2.52], "Se": [2.45, 2.54]}, "largest_move_of_a_host_atom_Å": 0.39, "the_cell's_moment_μB": 1, "moment_on_the_guest_μB": 1.02, "highest_filled_orbital": {"eV": -0.09, "percent_on_the_guest": 9}, "lowest_empty_orbital": {"eV": 2.55, "percent_on_the_guest": 4}}}}}, "structure": {"host": {"relaxed_in": "r²SCAN+rVV10", "relaxed_by": "our DFT code", "cell": {"a": 5.086, "b": 10.189, "c": 11.909}, "sites": [["Ge", "4c", 0.25, 0, 0.2344], ["Ge", "4d", 0.7054, 0.25, 0.25], ["As", "8e", 0.0785, 0.5855, 0.8689], ["Se", "8e", 0.0714, 0.6565, 0.3899]], "starting_structure": "a measured one from the Crystallography Open Database"}, "defect_in_r²SCAN+rVV10": {"supercell_vectors_Å": [[10.172, 0.0, 0.0], [0.0, 10.189, 0.0], [0.0, 0.0, 11.909]], "the_16_nearest_atoms_from_the_guest_by_charge_Å": {"+2, not settled": [["Se", -0.24, 0.6, -2.34], ["Se", -2.4, 0.44, 0.4], ["Se", 2.52, 0.26, 0.28], ["Se", 0.5, -2.49, 0.21], ["Ge", 1.67, -1.27, 1.91], ["Ge", -1.09, 1.45, 2.2], ["As", -0.03, 3.03, 0.65], ["As", -0.01, -0.33, 3.52], ["Se", -1.86, -2.74, -2.33], ["Ge", -3.44, -1.18, 1.85], ["Ge", -0.96, -1.16, -3.82], ["Ge", -0.82, -3.67, 1.93], ["Ge", 1.47, 1.44, -3.9], ["As", -1.83, -2.05, 3.49], ["Ge", 3.87, 1.41, 1.98], ["As", 2.46, 3.16, -2.47]], "+1": [["Se", 1.37, 1.5, 1.13], ["As", -1.23, -1.15, 1.61], ["Se", -1.33, 1.2, -1.6], ["As", 1.05, -1.3, -1.76], ["Ge", 0.08, 0.33, -3.34], ["As", -0.64, -3.1, -1.78], ["Ge", 0.44, -2.13, 3.1], ["Ge", -2.45, 0.54, 2.88], ["As", 2.02, -2.94, 1.38], ["Ge", 2.73, 0.45, 2.84], ["Ge", 0.33, 3.05, 2.65], ["As", 3.78, -1.18, 1.34], ["Se", -3.77, 1.42, 1.1], ["Se", 3.81, 1.36, -1.44], ["As", -2.99, -2.89, 1.33], ["As", -3.86, -1.29, -1.75]], "0": [["Ge", 0.08, -2.23, -0.45], ["Ge", -2.26, 0.32, -0.13], ["As", -0.56, 1.21, -1.99], ["Se", -1.38, -1.33, 1.43], ["As", 1.26, -0.54, -2.0], ["Se", 1.7, 1.74, 1.1], ["Ge", 2.89, 0.3, -0.38], ["Ge", 0.53, 2.93, -0.66], ["Se", -3.17, 1.98, 1.28], ["Se", -1.4, -3.12, -2.08], ["Se", 3.75, -1.25, 1.19], ["As", 1.17, -3.9, 0.96], ["Se", 1.22, -1.24, 3.86], ["As", -3.82, -0.56, -1.8], ["Se", -0.62, 1.97, 3.82], ["As", -0.54, 4.51, 0.9]]}}}, "notes": {"on all the methods": ["Charges from +4 to 0 were calculated, in a supercell of 48 atoms whose images lie 10.2 Å apart. There, at one mean-value k-point, away from Γ, VASP relaxed 107 defect structures with PBEsol, and then, with r²SCAN+rVV10, the best at each charge that the defect held. A relaxation stops, often at its first step in the second functional, once it is predicted to gain under 4 meV more in the first or 8 meV in the second (16 after its first step), and that gain is counted. One that runs out of steps may have up to 50 meV left. The size correction (after Kumagai and Oba) uses a static permittivity of 7.4 to 12.9 by axis. Of the structures in PBEsol, 48 began from random places, at charges of +3, +2, +1 and 0, and four of these came to no usable end. Where PBEsol left other forms near the best there, the lowest few were relaxed in r²SCAN+rVV10 too. Last, seven in PBEsol began from the best structure of a nearby charge. That stage, with its finds carried to nearby charges, lowered the first supercell's own state by 0.08 eV at +1 and 0.15 eV at 0. Since the first supercell's size can decide between close structures, five more of them, at charges of +2 and +1, were relaxed in r²SCAN+rVV10 in a larger one too. No clearly lower state came of that.", "Only its likeliest places and some random ones were calculated, so a lower one may have been missed.", "A guest that takes a host atom's site, and leaves that atom between the others, can count as this defect too, but the search often misses such forms. The values aren't compared with those of the two as separate defects, which may cost less.", "Only the nearest neighbours are listed, so longer bonds may be left out.", "Every value leaves out spin–orbit coupling, which in r²SCAN+rVV10 narrows the host's gap by 0.02 eV (1%).", "The host was relaxed with its symmetry kept. On a coarser k-mesh that both codes took, VASP's gap with the supercell's PAW files differs from our DFT code's in HSE06 by −0.019 eV (−0.8%), and in DD-RSH-CAM by −0.036 eV (−1.5%).", "DD-RSH-CAM's share of exact exchange comes from the electronic permittivity in r²SCAN, and wasn't made self-consistent. Fitted to the screening in the random-phase approximation on r²SCAN's bands, its inverse range is 1.19 Å⁻¹.", "The search can still miss a lower structure. In 91 settled defects of a random sample, twelve further random starting structures at each charge that they held lowered the least energy at some Fermi level by over 0.1 eV in 11, in r²SCAN's first supercell. The median of those falls was 0.4 eV (17% of the gap), and the largest 1.9 eV. Counting unstable charges too, 27 of 424 states fell by over 0.1 eV. This record's values include no such further random structures.", "At a charge of +1 and 0, the stage with random starts replaced the search's earlier state, for a gain of under 0.5 eV. That earlier state may not have gone on to any larger supercell or hybrid, where it could be the lower. ", "To scale any error here, 0.1 eV is 4.4% of this crystal's gap in HSE06. The tests and other runs of ours that the methods' notes cite mostly used earlier builds of the programs."], "on r²SCAN+rVV10": ["Aligned by the mean electrostatic potential, HSE06's valence-band top lies 0.23 eV below r²SCAN+rVV10's, and its conduction-band bottom 0.24 eV above r²SCAN+rVV10's, whose gap is 1.80 eV with the supercell's settings. Unless it is said below, a deep level stays put while those edges move, so its depth changes by that edge's shift.", "With r²SCAN+rVV10, VASP also relaxed the states that are stable or nearly so in a larger supercell, of 96 atoms whose images lie 14.4 Å apart, and corrected them likewise. That changed their energies by +0.12 eV at +2, +0.08 eV at +1 and 0.00 eV at 0. The results include those changes, while the structures and the relaxation that follows a capture are the first cell's. Any other charge takes the change of the nearest one that was repeated. Counting from the valence-band top, the first cell alone gave (+2/+1) at 0.26 eV; (+1/0) at 0.98 eV.", "At a charge of +2, with two unpaired electrons and 73% of the atoms' spin on one Ni, it has 4 Se at 2.43 to 2.55 Å and 2 Ge at 2.85 Å. At a charge of +1, with one unpaired electron and 81% of the atoms' spin on one Ni, it has 2 Se at 2.32 to 2.40 Å and 2 As at 2.33 to 2.42 Å. At a charge of 0, it has 2 Ge at 2.28 Å, 2 As at 2.39 to 2.43 Å and 2 Se at 2.39 to 2.67 Å.", "From its element at 0 K, whatever else that would form, it costs 0.64 eV less.", "At a charge of +1 the defect can capture an electron from the conduction-band bottom, which frees 1.37 eV. The atoms then rearrange, by 29.7 amu^½ Å in mass-weighted distance, and give 0.27 eV to phonons, so the emission peaks at 1.09 eV. Of that relaxation, 0.03 eV is the correction for the cell's size, mostly for the ions' polarisation beyond it. The motion and its forces are only those within the cell. An atom moves by 1.5 Å or more, even to the nearest copy of the final structure. Any error in HSE06's gap passes into these energies. One pair of parabolas doesn't describe so long a move, so the phonons' energy, the Huang–Rhys factor and the barrier can't be trusted. This isn't the light of a transition within Ni's own d or f shells, which wasn't calculated. In our tests of an earlier version of this method in GaN, emission peaks were 0.15 to 0.9 eV too low, or 4 to 26% of its gap.", "At a charge of +4 at least one starting structure didn't settle, or moved atoms too far out for this cell, and is left out. Where Ni has a partly filled d or f shell, its levels are less sure, since r²SCAN misplaces such a shell. The spin isn't settled, since in the first supercell, with no unpaired electrons the charge of +2 lies only about 0.02 eV higher than with two. No run was made at a negative charge, since the search stops where PBEsol shows no level of the defect's own for more electrons, so such a state isn't ruled out. That near the valence-band top, and at so high a charge, (+2/+1) may not lie in the gap at all, given the error of the correction for the cell's size.", "These numbers aren't settled, and are only for information. With the Fermi level at the valence-band top, the formation energy came out at 1.65 eV at a charge of +4.", "At a charge of +3, where it isn't stable, the last carriers may be the band's own, which only so small a cell holds near the defect. The level (+2/+1) lies inside r²SCAN's own valence band, and would leave the gap if it moved with that edge to HSE06's.", "The chemical potentials rest on energies at 0 K in r²SCAN+rVV10, by our DFT code, of the elements, the host and any competing phases, each relaxed within its symmetry and searched for lower magnetic states in small cells. Those phases were picked from lists of known and predicted crystals by earlier calculations and learned potentials' estimates, so one may have been missed. Unmeasured cells that seem to be only the host with a little of the guest weren't counted."], "on HSE06": ["Our DFT code then relaxed the perfect cell and seven of the defect's structures in HSE06, on the same lattice but without dispersion forces. The perfect cell's atoms moved by up to 0.03 Å, which gained 0.04 eV, and the defect's structures were given the same moves beforehand. The valence-band top and the gap of 2.29 eV are HSE06's by our DFT code for the crystal's own cell, whose atoms were relaxed likewise, but on a k-mesh and with its symmetry kept. That widened the gap by 0.02 eV.", "At each structure's end our DFT code searched for a lower electronic state, with the net spin free. The atoms were held in that search, so it can miss a state that is lower only once they have moved. At a charge of +4 it found a state 0.10 eV lower, with a net moment of 0.0 μB, which isn't counted, since a carrier is in a band or a wide orbital there, which gains too much by exchange with itself in so small a cell.", "At a charge of 0 the defect was also relaxed from the structure and spin that it has in DD-RSH-CAM, which gave no clearly lower state that it holds tightly.", "With r²SCAN+rVV10, VASP also relaxed the states that are stable or nearly so in a larger supercell, of 96 atoms whose images lie 14.4 Å apart, and corrected them likewise. That changed their energies by +0.12 eV at +2, +0.08 eV at +1 and 0.00 eV at 0. HSE06 wasn't run in that cell, and its energies at those charges are given the same changes. Any other charge takes the change of the nearest one that was repeated.", "As the Fermi level rises through the gap, the defect's charge goes from +2 to +1, then 0. (+2/+1) lies 0.17 eV above the valence-band top and 2.12 eV below the conduction-band bottom. (+1/0) lies 1.46 eV above the valence-band top and 0.83 eV below the conduction-band bottom. No negative state was found to be stable in the gap.", "Counting from the valence-band top, the study from r²SCAN+rVV10's energies, in HSE06's gap of 2.27 eV on r²SCAN's structure, has (+2/+1) at 0.22 eV; (+1/0) at 0.90 eV.", "At a charge of +2, with two unpaired electrons and 75% of the atoms' spin on one Ni, it has 4 Se at 2.44 to 2.56 Å and 2 Ge at 2.87 to 2.92 Å. At a charge of +1, with one unpaired electron and 90% of the atoms' spin on one Ni, it has 2 As at 2.36 to 2.50 Å and 2 Se at 2.40 to 2.47 Å. At a charge of 0, it has 2 Ge at 2.28 Å, 2 As at 2.38 to 2.41 Å and 2 Se at 2.38 to 2.68 Å.", "The defect's own relaxation in HSE06 gained 0.06 eV at +4, 0.08 eV at +3, 0.03 eV at +2, 0.09 eV at +1 and 0.02 eV at 0.", "At a charge of 0 the defect can capture a hole from the valence-band top, which frees 1.46 eV. The atoms then rearrange, by 30.0 amu^½ Å in mass-weighted distance, and give 1.04 eV to phonons, so the emission peaks at 0.42 eV. Of that relaxation, 0.10 eV is the correction for the cell's size, mostly for the ions' polarisation beyond it. The motion and its forces are only those within the cell. An atom moves by 1.5 Å or more, even to the nearest copy of the final structure. Any error in HSE06's gap passes into these energies. So this capture's relaxation probably includes a step from one well to another, which one pair of parabolas doesn't describe, and no phonon energy, Huang–Rhys factor, barrier or width is given. This isn't the light of a transition within Ni's own d or f shells, which wasn't calculated. By these energies so much of what the capture frees goes to phonons that it would hardly give light, so its peak is only for information. This hybrid's light, as it's calculated here, wasn't checked against measurement.", "At a charge of +4 at least one starting structure didn't settle, or moved atoms too far out for this cell, and is left out. Where Ni has a partly filled d or f shell, its levels are less sure, since its starting structures and spins come from semilocal functionals, and a hybrid too can misplace such a shell. No run was made at a negative charge, since the search stops where PBEsol shows no level of the defect's own for more electrons, so such a state isn't ruled out. That near the valence-band top, and at so high a charge, (+2/+1) may not lie in the gap at all, given the error of the correction for the cell's size."], "on DD-RSH-CAM": ["Our DFT code then relaxed the perfect cell and seven of the defect's structures in DD-RSH-CAM, on the same lattice but without dispersion forces. The perfect cell's atoms moved by up to 0.02 Å, which gained 0.03 eV, and the defect's structures were given the same moves beforehand. The valence-band top and the gap of 2.46 eV are DD-RSH-CAM's by our DFT code for the crystal's own cell, whose atoms were relaxed likewise, but on a k-mesh and with its symmetry kept. That widened the gap by 0.01 eV. DD-RSH-CAM's share of exact exchange falls from 100% at short range to 12% at long range, which is the inverse of the crystal's electronic permittivity, and is half way between at 0.4 Å.", "At each structure's end our DFT code searched for a lower electronic state, with the net spin free. The atoms were held in that search, so it can miss a state that is lower only once they have moved. At a charge of 0 the state that counts is that search's, with opposed moments and no net spin, and lies 0.59 eV below the state with no net spin from which the search began, which is part of its gain on relaxing.", "At a charge of 0 the defect was also relaxed from the structure and spin that it has in HSE06, which gave no clearly lower state that it holds tightly.", "With r²SCAN+rVV10, VASP also relaxed the states that are stable or nearly so in a larger supercell, of 96 atoms whose images lie 14.4 Å apart, and corrected them likewise. That changed their energies by +0.12 eV at +2, +0.08 eV at +1 and 0.00 eV at 0. DD-RSH-CAM wasn't run in that cell, and its energies at those charges are given the same changes. Any other charge takes the change of the nearest one that was repeated.", "As the Fermi level rises through the gap, the defect's charge goes from +2 to +1, then 0. (+2/+1) lies 1.25 eV above the valence-band top and 1.21 eV below the conduction-band bottom. (+1/0) isn't settled: at a charge of 0, a further electron may well be held like the one before it, but this method can't show by how much. It isn't known whether the defect can turn negative.", "Counting from the valence-band top, the study from r²SCAN+rVV10's energies, in HSE06's gap of 2.3 eV, has (+2/+1) at 0.22 eV; (+1/0) at 0.90 eV. That puts (+2/+1) 2.05 eV and (+1/0) 1.37 eV below HSE06's conduction-band bottom.", "At a charge of +2, with two unpaired electrons and 92% of the atoms' spin on one Ni, it has 4 Se at 2.47 to 2.61 Å and 1 Ge at 2.95 Å. At a charge of +1, with one unpaired electron and 95% of the atoms' spin on one Ni, it has 2 As at 2.40 to 2.52 Å and 2 Se at 2.45 to 2.54 Å.", "At a charge of 0 it can rearrange, but the best such structure that was found misses being stable by 0.24 eV where it comes nearest: it has 4 Ge at 2.45 to 2.93 Å, 2 Se at 2.50 to 2.55 Å and 2 As at 2.62 to 2.70 Å.", "In DD-RSH-CAM some of the charge is in a band at a charge of +3, so that state is left out.", "The defect's own relaxation in DD-RSH-CAM gained 0.13 eV at +2, 0.24 eV at +1 and 0.62 eV at 0.", "At a charge of +1 the defect can capture a hole from the valence-band top, which frees 1.25 eV. The atoms then rearrange, by 19.7 amu^½ Å in mass-weighted distance, and give 0.20 eV to phonons, so the emission peaks at 1.05 eV. An atom moves by 1.5 Å or more, even to the nearest copy of the final structure. Any error in DD-RSH-CAM's gap passes into these energies. So this capture's relaxation may include a step from one well to another, which one pair of parabolas doesn't describe, and no phonon energy, Huang–Rhys factor, barrier or width is given. This isn't the light of a transition within Ni's own d or f shells, which wasn't calculated. This hybrid's light, as it's calculated here, wasn't checked against measurement.", "At a charge of +4 at least one starting structure didn't settle, or moved atoms too far out for this cell, and is left out. Where Ni has a partly filled d or f shell, its levels are less sure, since its starting structures and spins come from semilocal functionals, and a hybrid too can misplace such a shell.", "These further numbers aren't settled. A state at a charge of +4 isn't counted, since our DFT code's search led to an electronic state 1.98 eV lower, for which there is no sound result. If it is counted, then by DD-RSH-CAM's own states, at +4, +3, +2, +1 and 0, (+1/0) lies 0.19 eV inside the conduction band, and the uncounted state at a charge of +4 misses being stable by 3.58 eV."]}, "run_times": ["HSE06 single point, with a search for lower states, in our DFT code, 2 runs (48 to 49 atoms): 754 to 1,039 s each on 8 vCPUs (Intel Xeon).", "HSE06 relaxation, with a search for lower states, in our DFT code, 9 runs (48 to 49 atoms): 296 to 2,834 s each on 8 vCPUs (AMD EPYC, Intel Xeon).", "HSE06 band edges of the host in our DFT code, 2 runs (24 atoms): 48 to 101 s each on 16 vCPUs (AMD EPYC, Intel Xeon).", "HSE06 relaxation of the host's own cell in our DFT code (24 atoms): 262 s on 8 vCPUs (Intel Xeon).", "DD-RSH-CAM single point, with a search for lower states, in our DFT code, 2 runs (48 to 49 atoms): 307 to 3,295 s each on 8 vCPUs (AMD EPYC, Intel Xeon).", "DD-RSH-CAM relaxation, with a search for lower states, in our DFT code, 9 runs (48 to 49 atoms): 1,066 to 18,764 s each on 8 vCPUs (AMD EPYC, Intel Xeon).", "DD-RSH-CAM band edges of the host in our DFT code, 2 runs (24 atoms): 71 to 230 s each on 16 vCPUs (AMD EPYC, Intel Xeon).", "DD-RSH-CAM relaxation of the host's own cell in our DFT code (24 atoms): 362 s on 8 vCPUs (Intel Xeon).", "HSE06 single point of a reference in our DFT code (1 atoms): 94 s on 8 vCPUs (AMD EPYC).", "r²SCAN+rVV10 single point, with a search for lower states, in our DFT code, 4 runs (48 to 49 atoms): 45 to 208 s each on 8 vCPUs (AMD EPYC, Intel Xeon).", "r²SCAN+rVV10 single point of a reference in our DFT code (1 atoms): 5 s on 8 vCPUs (AMD EPYC).", "G₀W₀ of the host in our DFT code (24 atoms): 121 s on 16 vCPUs (Intel Xeon).", "G₀W₀ of a doped supercell in our DFT code (49 atoms): 129 s on 16 vCPUs (Intel Xeon)."]}